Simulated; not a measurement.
{"step": "OH* → H* + O*", "face": "tetragonal MoSi₂(112)", "about": "Part of a network of reactions for the thermal atomic layer deposition of MoSi2 on itself. The slab was cut from the crystal at rev-vdW-DF2's lattice (a = 3.215, c = 7.867 Å), and is 8.3 Å thick, with its lowest 57% of atoms held and Si outermost. In rev-vdW-DF2 it had the lowest surface energy of 19 endings of 9 low-index faces that aren't polar, each in its smallest cell, at chemical potentials midway between those of the film's equilibria with its two neighbouring solids. In rev-vdW-DF2's tests of this slab with Cl, CO and an adatom, a finer k-mesh than the energies' moved an energy of adsorption by up to 0.02 eV (1.8%), a wider cell (where the site was the same) by 0.03 eV (2.3%), and more held layers by 0.09 eV (7.4%), where the percentages are of those energies' mean size. Its outer atoms shift off their symmetric places, in patterns that lie within 0.02 eV a cell of one another. The film is taken to be this form of the crystal, though it may grow in another, or be amorphous.", "method": "Plane-wave PAW DFT in our DFT code. rev-vdW-DF2 made the structures and vibrations, from starts that learned potentials proposed, and r²SCAN+rVV10, optB88-vdW and RPBE are single points on those structures. optB88-vdW is close kin to rev-vdW-DF2, so their agreement shows little, and RPBE has no dispersion, so it binds large fragments too weakly. A star marks what is adsorbed. Each fragment is alone in its cell on a clean face, where a film that grows is crowded and rough. Energies are electronic, with no zero-point energy unless they say so. The slab is Mo24Si60, with its lowest 48 atoms held, in a cell of 1.24 nm² by 22.5 Å, with a dipole correction. Its k-mesh is 2×2 shifted for structures and 3×3 for energies, which are extrapolated from a Gaussian smearing of 0.2 eV. Each energy had a search for lower electronic states. rev-vdW-DF2's also tested for a magnet, and the other methods have spin only where it found one. Wavenumbers are with the slab held still, so by the reduced mass the stretch of a bond to one of its atoms is too low, by up to about half where that atom is much the lighter. Reactants and products are each at their lowest found, and apart, from runs that aren't among those timed here. Atoms count as bonded within 1.22 times the sum of their covalent radii plus 0.1 Å, and hollows of different stacking aren't told apart.", "search": "The learned potential PET-MAD began 18 scans and 40 guesses with the bonds half made, and refined the lowest, which it also tried at 24 other places. Another learned potential climbed from 32 copies of the lowest tops. DFT tried 2 of the lowest paths, and a lower one may exist. Moves between sites and conformers are taken to be faster than the step. One calculator jumped between all these structures, which is the likely cause of any warning on its trajectory's energy.", "known_errors": ["Against 15 barriers of small molecules on Ru, Rh, Ir and NiAl, derived from measurements (three are those of functionals that match molecular beams, one of them RPBE), the mean absolute error was 0.41 eV (46% of the mean size) in rev-vdW-DF2, 0.50 (55%) in r²SCAN+rVV10, 0.35 (39%) in optB88-vdW and 0.16 (18%) in RPBE. On average rev-vdW-DF2 put the 7 from the gas 0.56 eV (77%) too low, the 5 splittings on the surface 0.29 eV (31%) too low and the 3 recombinations 0.28 eV (22%) too high. In rev-vdW-DF2, 29 differences between them of over 0.2 eV (0.87 on average) were 58% off, and 86% had the right sign. So rev-vdW-DF2 missed our pass mark (0.2 eV and 25%, with differences under 50% off and 85% right in sign). RPBE met it. Trends between faces are barely tested. No measured case had a halogen, a precursor or a large ligand, or was on Mo or a silicide.", "A random 162 steps were searched again on PET-MAD alone, about three times as hard and from another seed. In rev-vdW-DF2 its top was over 0.1 eV lower (about 14% of a typical barrier) in 24, and that much higher in 11. Only 10 of the lower ones were converged saddles that lead to the products, and those were at most 0.5 eV lower.", "As a test of the program alone, VASP made r²SCAN+rVV10 single points on the same structures for 1099 steps of smaller fragments without spin. Its barriers differed from our DFT code's by a mean 0.004 eV (0.6% of their mean size), and by at most 0.03."], "outcome": "The top is a saddle that was converged on DFT's forces, with a negative curvature along its mode. DFT relaxations from its two sides gave the structures before and after it. Those could stop at 0.05 eV/Å, so either may be a shelf and no true minimum.", "top_above_the_reactants_eV": {"rev-vdW-DF2": 1.49, "r²SCAN+rVV10": 1.64, "optB88-vdW": 1.5, "RPBE": 1.73, "range": "0.24 eV, 15% of their mean size (0.15 eV without RPBE)"}, "reaction_energy_eV": {"rev-vdW-DF2": -0.08, "r²SCAN+rVV10": -0.05, "optB88-vdW": -0.15, "RPBE": 0.15, "range": "0.30 eV, 279% of their mean size (0.10 eV without RPBE)", "signs": "differ, but only by RPBE's"}, "rates": {"about": "By transition-state theory, at kT/h over the highest in free energy of the top and the two sides, with no tunnelling, diffusion or count of equivalent paths. Where two fragments meet, a constant is per site, and is to be multiplied by both coverages. The adsorbate's atoms vibrate harmonically on a rigid slab, with imaginary modes and those under 50 cm⁻¹ raised to that, which understates the entropy of what is loosely bound.", "°C": [200, 300, 400], "forward": {"rev-vdW-DF2_zero_point_change_to_the_top_eV": -0.16, "rev-vdW-DF2_prefactor_over_the_top_at_300_°C_per_s": "2.0e+12", "log10_rate_constant_per_s": {"rev-vdW-DF2": [-1.8, 0.6, 2.4], "r²SCAN+rVV10": [-3.5, -0.7, 1.2], "optB88-vdW": [-1.9, 0.6, 2.3], "RPBE": [-4.4, -1.5, 0.6], "range": [2.6, 2.1, 1.8], "range_without_RPBE": [1.7, 1.3, 1.2]}}, "backward": {"rev-vdW-DF2_zero_point_change_to_the_top_eV": -0.08, "rev-vdW-DF2_prefactor_over_the_top_at_300_°C_per_s": "1.1e+13", "log10_rate_constant_per_s": {"rev-vdW-DF2": [-2.8, 0.0, 2.0], "r²SCAN+rVV10": [-4.2, -1.1, 1.0], "optB88-vdW": [-3.8, -0.8, 1.3], "RPBE": [-3.0, -0.2, 1.8], "range": [1.4, 1.1, 1.0], "range_without_RPBE": [1.4, 1.1, 1.0]}}}, "in_rev-vdW-DF2": {"apart": {"OH*": "O to 1 Si", "H*": "H to 1 Si", "O*": "O to 1 Mo and 2 Si"}, "along_the_path": {"before": {"eV_against_the_top_on_the_structures_mesh": -0.65, "parting_O1–H2_Å": 0.99, "bonded": "O to 2 Si"}, "top": {"eV_against_the_top_on_the_structures_mesh": 0.0, "parting_O1–H2_Å": 1.29, "bonded": "O to 2 Si; H to 1 Si"}, "after": {"eV_against_the_top_on_the_structures_mesh": -1.44, "parting_O1–H2_Å": 3.23, "bonded": "O to 2 Si; H to 1 Si"}}, "at_the_top": {"bonds_to_the_slab_Å": {"O1–Si(s)": [1.76, 1.87], "H2–Si(s)": [1.83]}, "bader_charge_e": -1.27, "bader_charges_e": {"O1": -1.46, "H2": 0.19}, "work_function_eV": {"clean": 4.58, "with_it": 4.6}, "largest_move_of_a_slab_atom_Å": 0.54, "wavenumbers_cm-1": "1483i 243 354 526 817 1127", "structure_Å": "O1 0.00 0.00 0.85; H2 -0.54 1.16 1.03; Si(s) -1.10 -0.62 -0.37; Si(s) 1.44 -0.88 0.04; Si(s) -1.72 2.22 0.11"}}, "doubts": ["Some of these results are doubtful; see the notes after them."], "notes_on_the_results": {"doubts": ["The top moves distant atoms of the slab by up to 0.46 Å, so its energy may include a change of the face itself."]}, "run_times": ["a search for a fragment's poses with the learned potential PET-MAD (86 atoms): 118 s on 16 vCPUs (AMD EPYC).", "a search for a step's saddles with the learned potential PET-MAD (86 atoms): 694 s on 16 vCPUs (AMD EPYC).", "rev-vdW-DF2 search for a saddle and its ends in our DFT code, with the learned potential PET-MAD choosing the steps (86 atoms): 442 s on 16 vCPUs (AMD EPYC).", "rev-vdW-DF2 relaxation of a slab in our DFT code (84 atoms): 23 s on 16 vCPUs (AMD EPYC).", "rev-vdW-DF2 single point on a slab in our DFT code, with a search for lower electronic states, 3 runs (84 to 86 atoms): 14 to 253 s each on 16 vCPUs (AMD EPYC).", "r²SCAN+rVV10 single point on a slab in our DFT code, with a search for lower electronic states, 2 runs (84 to 86 atoms): 67 to 93 s each on 16 vCPUs (AMD EPYC).", "optB88-vdW single point on a slab in our DFT code, with a search for lower electronic states, 2 runs (84 to 86 atoms): 34 to 36 s each on 16 vCPUs (AMD EPYC).", "RPBE single point on a slab in our DFT code, with a search for lower electronic states, 2 runs (84 to 86 atoms): 15 to 32 s each on 16 vCPUs (AMD EPYC).", "searches for saddles and their ends with a learned potential, and not DFT (86 atoms): 13 s on one shared H100.", "rev-vdW-DF2 force constants of an adsorbate by finite differences in our DFT code (86 atoms): 185 s on 16 vCPUs (AMD EPYC)."]}